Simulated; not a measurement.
{"formula": "C2H3F2NO", "space_group": "P2_1/c", "property": "refractive index and optical absorption", "method": {"name": "r²SCAN+rVV10 by independent particles, moved to HSE06's gap, without excitons, local fields, phonons or spin–orbit coupling", "program": "dft", "known_error": "In our tests on three crystals of molecules or rare-gas atoms the refractive index was 6 to 9% too high, partly because their relaxed cells are denser than the measured ones."}, "notes": ["Local fields, which are strong in a molecule or a molecular ion, would lower the index most along its bonds, and can halve the birefringence, though they hardly changed a carbonate's.", "The onsets rest on HSE06's gap, which is too narrow in such crystals, and leave out excitons, which lower a real edge and so take back much of that error, or reverse it. In our two tests, that gap lay 0.3 and 0.4 eV above the measured edge of absorption.", "Coordinates of k are in the reciprocal axes of the conventional cell.", "The remaining notes are on the crystal's structure and ground state.", "In a crystal of molecules, the gap in r²SCAN+rVV10 was typically 35 to 45% narrower than by G₀W₀ in our tests."], "structure": {"cell": {"a": 5.107, "b": 11.815, "c": 6.997, "beta": 130.69}, "sites": [["C", "4e", 0.1095, 0.1802, 0.4605], ["C", "4e", 0.2659, 0.1018, 0.6862], ["H", "4e", 0.1603, 0.2309, 0.0145], ["H", "4e", 0.3031, 0.5132, 0.5477], ["H", "4e", 0.3041, 0.5784, 0.7746], ["O", "4e", 0.1022, 0.0824, 0.7568], ["N", "4e", 0.4208, 0.5639, 0.7025], ["F", "4e", 0.2376, 0.6644, 0.2136], ["F", "4e", 0.2439, 0.1552, 0.3486]], "relaxed_in": "r²SCAN+rVV10", "starting_structure": "a measured one from the Crystallography Open Database"}, "values": {"refractive_index_at_long_wavelengths": 1.54, "electronic_permittivity": 2.38, "refractive_index_at_589_nm": 1.55, "refractive_index_at_589_nm_by_polarisation": {"along b": 1.46, "nearly perpendicular to the ab plane": 1.5, "at 3° from a": 1.69}, "birefringence_at_long_wavelengths": 0.213, "birefringence_at_589_nm": 0.227, "abbe_number": 59, "onset_of_direct_absorption_at_1_per_μm_eV": 6.29, "onset_above_band_gap_eV": 0.14, "onset_of_direct_absorption_at_10_per_μm_eV": 6.69, "direct_absorption_at_589_nm_per_μm": 0, "efficiency_of_an_ideal_solar_cell_0.5_μm_thick_by_direct_absorption_percent": 0.0}, "ground_state": {"method": "r²SCAN+rVV10", "program": "dft", "energy_above_hull_meV_per_atom": 193, "magnetic_order": "none"}, "notes_on_the_results": {"notes": ["Every transition is moved up by 1.31 eV, which makes the least direct gap 6.26 eV, as in HSE06. The band gap in HSE06 is 6.15 eV, and without phonons nothing is absorbed between the two.", "The transition across r²SCAN+rVV10's least direct gap, at a point near k = (0, 0, 0.1), is weak: its Kane energy 2|p|²/m is 0.12 eV, as a mean over polarisations. The first transition at that point whose mean Kane energy is 1 eV or more lies 0.44 eV higher.", "Some polarisation reaches 1 per μm at 6.26 eV, and at 6.72 eV all of them do, a spread of 0.46 eV. The first polarisation lies at 10° from a and the last at 27° from c, 87° apart.", "Up to 13 eV, the mean ε₂, smoothed by 0.1 eV, has peaks of 2.6 at 7.4 eV, 1.3 at 10.4 eV and 1.3 at 11.4 eV.", "The remaining notes are on the crystal's structure and ground state.", "Its volume ends 12% smaller and its cell's b ends 8% shorter than in the measured structure from which it began. The calculation leaves out thermal and zero-point expansion."]}, "run_times": {"this_property": ["HSE06 single point with band energies (36 atoms, 16 k-points, bands at 6 k-points): 15 s on 16 vCPUs (AMD EPYC).", "r²SCAN+rVV10 single point with independent-particle optics (36 atoms, 56 k-points, 154 bands, k·p interpolation between the k-points): 28 s on 16 vCPUs (AMD EPYC).", "r²SCAN+rVV10 single point with independent-particle optics (36 atoms, 56 k-points, 1 k-point for the optics, 57 empty bands): 17 s on 16 vCPUs (AMD EPYC).", "Together these used 16 vCPU-minutes."]}}